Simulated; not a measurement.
{"formula": "Ba6SrZr(BO3)6", "space_group": "R-3", "property": "point defect", "of": {"defect": "Zr vacancy"}, "method": {"name": "r²SCAN supercell at one k-point, searched from several starting structures in PBEsol, corrected for its size, and set against HSE06's band edges", "program": "VASP 6.6.1, with our DFT code for the band edges and the permittivity, and pydefect 0.10.1 for the correction"}, "notes": ["Charges from +2 to −4 were calculated, in a supercell of 64 atoms whose images lie 9.9 Å apart. There, at one mean-value k-point, away from Γ, VASP relaxed 54 defect structures with PBEsol, and then, with r²SCAN, the best at each charge that the defect held. A relaxation stops, often at its first step in the second functional, once it is predicted to gain under 4 meV more in the first or 8 meV in the second, and that gain is counted. One that runs out of steps may have up to 50 meV left. The size correction (after Kumagai and Oba) uses a static permittivity of 11.6 to 12.1 by axis.", "Only the nearest neighbours are listed, so longer bonds may be left out.", "The remaining notes are on the crystal's structure and ground state.", "The gap in r²SCAN is typically 20 to 30% too narrow, by our tests."], "caution": "Some of these results are doubtful; see the notes after them.", "structure": {"cell": {"a": 12.982, "c": 9.627}, "sites": [["Ba", "18f", 0.0371, 0.4678, 0.3092], ["Sr", "3a", 0, 0, 0], ["Zr", "3b", 0, 0, 0.5], ["B", "18f", 0.0596, 0.1925, 0.2433], ["O", "18f", 0.0092, 0.2575, 0.1995], ["O", "18f", 0.0377, 0.8692, 0.1605], ["O", "18f", 0.0423, 0.1517, 0.3822]], "relaxed_in": "r²SCAN", "starting_structure": "a calculated one from the Materials Cloud three-dimensional crystals database, as copied in the data set Massive Atomic Diversity"}, "values": {"stable_charges": null, "transition_levels": null, "formation_energy_with_fermi_level_at_valence_band_top_eV": null, "formation_energy_with_fermi_level_in_mid_gap_eV": null}, "ground_state": {"method": "r²SCAN", "program": "our DFT code", "energy_above_hull_meV_per_atom": 0, "magnetic_order": "none"}, "notes_on_the_results": {"notes": ["The band edges are HSE06's, by our DFT code, 5.9 eV apart. Aligned by the mean electrostatic potential, HSE06's valence-band top lies 0.82 eV below r²SCAN's, and its conduction-band bottom 0.39 eV above r²SCAN's, whose gap is 4.66 eV with the supercell's settings. Unless it is said below, a deep level stays put while those edges move, so its depth changes by that edge's shift.", "The defect's levels aren't settled, since at a charge of −1 a run didn't finish or didn't settle.", "The study goes on without counting those runs of the defect, so none of the numbers below is settled. As the Fermi level rises through the gap, the defect's charge goes from 0 to −3, then −4. (0/−3) isn't settled: at a charge of −1, a state that holds its hole may be missing. The charge of 0 may not be stable at all, since the state at a charge of −1 may lie lower. (−3/−4) lies 2.63 eV above the valence-band top and 3.25 eV below the conduction-band bottom: its hole traps itself on a pair of O that were 2.38 Å apart. That comes from the closed shell's own orbital, counted from the band edge, which avoids the self-interaction that spreads such a carrier. This level moves with that edge, so HSE06's shift is no part of its depth.", "At a charge of −4, its 6 nearest O (at first 2.09 Å away) move about 0.6 Å outwards. At a charge of 0, one O atom nearby moves 1.8 Å, into the empty site, and then has 2 O at 1.47 to 1.52 Å, while one other O atom moves 1.0 Å. At a charge of −3 the defect has the trapped hole. It is shared by two O, which close from 2.38 to 2.20 Å and hold 48% and 42% of its orbital.", "Formation energy, not settled: −0.14 eV with the Fermi level in mid-gap (5.85 eV at the valence-band top and −11.90 eV at the conduction-band bottom), under the conditions of growth that favour the defect most, with a chemical potential, counted from the element at 0 K, of −9.92 eV for Zr, in equilibrium with O₂ gas at 1000 K and 1 bar, solid Ba₃(BO₃)₂ from our own calculations, solid BaB₂O₄ from the Materials Project and solid BaSrB₂O₅ (structure by analogy). Under the conditions that favour it least, it costs 7.40 eV more. Where the energy is below zero, the defect would form until it had moved the Fermi level.", "At a charge of −3 the defect can capture an electron from the conduction-band bottom, which frees 3.25 eV. Its luminescence isn't settled, since its levels aren't, so these numbers are only for information. The atoms then move, by 4.1 amu^½ Å in mass-weighted distance, and give 1.23 eV to phonons, so the emission peaks at 2.02 eV. Of that relaxation, 0.40 eV is the correction for the cell's size, mostly for the ions' polarisation beyond it. The motion and its forces are only those within the cell. By the forces that set off that motion, the phonons' mean energy is 76 meV, and so the Huang–Rhys factor is 16. That makes the band 0.72 eV wide at half its height in the cold, and 0.76 eV at 300 K. The two states' parabolas cross 0.82 eV up, which is the classical barrier to capture without light. Any error in HSE06's gap passes into these energies.", "At a charge of −1 at least one starting structure didn't settle, or rearranged the whole cell, and is left out. At a charge of −2 or above, the vacancy's holes can bond the anions around it in many ways. So further starting structures brought those anions together, or moved one towards the empty site. The most promising new structures, if any, were also relaxed in r²SCAN, and count where it finds them clearly lower. A still lower one isn't ruled out. At a charge of +1, r²SCAN's own state would be stable. It is left out, since this method can't put a further hole's energy on the same footing as the trapped first one's, so the defect may well turn positive.", "These further numbers aren't settled. States at a charge of +1 and −1 aren't counted, since this method can't put a further, loosely held hole on the same footing as the trapped first one. If they are counted, then by r²SCAN's own states, at +2, +1, 0, −1, −2, −3 and −4, without the trapped one, (+1/0) lies 0.26 eV above the valence-band top, the metastable (−1/−2) lies 0.77 eV above the valence-band top and (0/−2) lies 1.10 eV above the valence-band top. A carrier in a wide orbital is counted from its band edge there, and moves with it from r²SCAN to HSE06. The energy of so spread a hole depends on the cell. At its one k-point, the perfect crystal's highest filled level lies 0.03 eV below the valence-band top."], "on_the_method": {"known_error": "This sort of defect wasn't checked systematically, but donors' levels deeper than 0.1 eV were 0.4 eV from measured ones on average, and anion vacancies' 0.6 eV; formation energies were 0.5 eV off for Schottky and Frenkel pairs, nearly all in halides, and a like calculation of neutral oxygen vacancies was 0.8 eV off."}}, "run_times": {"this_property": ["Our DFT code, r²SCAN single point (32 atoms, 3×3×3 k-mesh): 8 s on 4 vCPUs (AMD EPYC).", "Our DFT code, HSE06 single point with band energies (32 atoms, 3×3×3 k-mesh, bands at 2 k-points): 2.4 min on 16 vCPUs (AMD EPYC).", "Our DFT code, r²SCAN single point with band energies (32 atoms, 54 k-points, bands at 4 k-points): 21 s on 4 vCPUs (Intel Xeon 6975P-C).", "Our DFT code, r²SCAN DFPT Γ-point phonons, permittivity and Born charges with their ground state (32 atoms, 3×3×3 k-mesh, further k-points of its own for the field's response): 65 s on 16 vCPUs (AMD EPYC).", "pydefect, finite-size charge corrections, 53 runs: 2 to 6 s each on 4 vCPUs, summing to 2.4 min.", "Its runs, timed or not, include those on the perfect crystal, and any on an element, but not those behind its hull of competing phases."]}}